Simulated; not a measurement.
{"formula": "Na2LiInP2", "space_group": "Ibam", "property": "band gap", "method": {"name": "HSE06, without phonons or spin–orbit coupling, but for the values that name the coupling", "program": "dft", "known_error": "In our tests on 150 semiconductors to which it gave 1 to 4 eV, HSE06 missed the measured gap by 0.3 eV on average, and was up to about 1 eV too narrow in ionic ones."}, "notes": ["Coordinates of k are in the reciprocal axes of the conventional cell."], "caution": "The crystal's structure or ground state is in some doubt; see the notes after the results.", "structure": {"cell": {"a": 5.857, "b": 13.812, "c": 6.29}, "sites": [["Na", "8j", 0.2348, 0.1807, 0], ["Li", "4a", 0, 0, 0.25], ["In", "4b", 0.5, 0, 0.25], ["P", "8j", 0.2456, 0.3912, 0]], "relaxed_in": "r²SCAN", "starting_structure": "a calculated one, made by putting other elements into a structure from the Materials Project or the Crystallography Open Database and relaxing it with the learned potential PET-OMat"}, "values": {"band_gap_eV": 1.79, "gap_type": "indirect, but nearly direct", "valence_top_at": "Γ", "conduction_bottom_at": "zone-boundary point k = (0, 1, 0)", "least_direct_gap_eV": 1.81, "least_direct_gap_at": "Γ", "band_gap_with_spin_orbit_eV": 1.79}, "ground_state": {"method": "r²SCAN", "program": "dft", "energy_above_hull_meV_per_atom": 28, "band_gap_eV": 1.39, "magnetic_order": "none"}, "notes_on_the_results": {"notes": ["Spin–orbit coupling doesn't change the gap in r²SCAN on this structure, and so is taken not to change HSE06's.", "The remaining notes are on the crystal's structure and ground state.", "The crystal lies 28 meV per atom above another structure of this formula, one built by analogy with a form of Na₂LiAlP₂, in space group Cmce."]}, "run_times": {"this_property": ["HSE06 single point with band energies (12 atoms, 64 k-points, bands at 2 k-points): 33 s on 16 vCPUs (Intel Xeon).", "r²SCAN+SOC single point with band energies (12 atoms, 32 k-points, with a search for the band edges over many further k-points): 10 s on 16 vCPUs (Intel Xeon).", "Together these used 11 vCPU-minutes.", "Of these, the runs added for a study of the band edges with spin–orbit coupling (methods run: r²SCAN+SOC) used 2.7 vCPU-minutes.", "A calculation may also rest on runs that weren't added for it."]}}